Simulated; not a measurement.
{"formula": "CsBiGeS4", "space_group": "P2_1/c", "property": "relaxed structure and ground state", "method": {"name": "rev-vdW-DF2", "program": "VASP 6.6.1", "in_general": "The crystal is relaxed with density functional theory in VASP, a plane-wave PAW code, using rev-vdW-DF2, a nonlocal van der Waals functional, with spin. DFT starts from a learned potential's guess (PET-MAD or PET-OMat) where that lies near the starting structure, and from the starting structure too where the guess goes far. A few collinear magnetic orders are tried wherever a moment survives, and the relaxation keeps the starting symmetry unless such an order lowers it. All this is at 0 K, for perfectly ordered crystals, without zero-point energy, spin–orbit coupling or a Hubbard U. VASP gives the energies, forces and stresses, and our own optimiser moves the atoms and the cell, with the stress corrected for the finite cutoff.", "caveats": ["Spin–orbit coupling, which is left out, may narrow this gap. In our tests on 266 insulators with bismuth, pooled over methods from PBE and r²SCAN to hybrids and G₀W₀, it took 0.45 eV off the gap in the median, and up to 1.7."]}, "structure": {"cell": {"a": 6.575, "b": 6.847, "c": 19.033, "beta": 111.86}, "sites": [["Cs", "4e", 0.2076, 0.2552, 0.4669], ["Bi", "4e", 0.3161, 0.7163, 0.2766], ["Ge", "4e", 0.122, 0.2281, 0.6626], ["S", "4e", 0.1453, 0.1697, 0.7816], ["S", "4e", 0.2306, 0.7596, 0.411], ["S", "4e", 0.3186, 0.5134, 0.1411], ["S", "4e", 0.2996, 0.0041, 0.1497]], "relaxed_in": "rev-vdW-DF2", "starting_structure": "a measured one from the Crystallography Open Database", "before_relaxation": {"space_group": "P2_1/c", "cell": {"a": 6.547, "b": 6.928, "c": 18.888, "beta": 110.17}, "sites": [["Cs", "4e", 0.2272, 0.2452, 0.4649], ["Bi", "4e", 0.3212, 0.6867, 0.2776], ["Ge", "4e", 0.1243, 0.2187, 0.6595], ["S", "4e", 0.1519, 0.1623, 0.779], ["S", "4e", 0.2212, 0.7455, 0.409], ["S", "4e", 0.2991, 0.5276, 0.1351], ["S", "4e", 0.3047, 0.0183, 0.148]]}}, "values": {"volume_Å3_per_atom": 28.4, "density_g_per_cm3": 4.53, "formation_energy_eV_per_atom": -0.715, "band_gap_eV": 1.76, "least_direct_gap_eV": 1.84, "magnetic_order": "none"}, "measured": ["Measured at 153 K: a = 6.547 Å, b = 6.928 Å, c = 18.888 Å and β = 110.17° (Yao et al., Inorganic Chemistry, 2002; COD 4319065). The relaxed volume is 1.1% smaller. In the measured cell, the relaxed fractional coordinates put every atom within 0.21 Å of its measured place."], "notes_on_the_results": {"notes": ["Relaxed CsBiGeS₄: space group P2_1/c, 28 atoms in the primitive cell, 28.40 Å³ per atom, 4.53 g/cm³", "Neighbours: Cs has 9 S (8 at 3.43 to 3.69 and 1 at 4.32 Å) and 2 Ge at 3.97 and 4.21 Å [1 more S at 4.63 Å]. Bi has 7 S at 2.80 to 3.09 Å. Ge has 4 S at 2.22 to 2.25 Å [GeS₄ tetrahedron, angles 103 to 117°]. S1 has 1 Ge at 2.25 Å, 2 Bi at 2.89 and 2.92 Å and 1 Cs at 3.43 Å. S2 has 1 Ge at 2.22 Å, 1 Bi at 2.83 Å (Ge–S–Bi 87°) and 4 Cs (3 at 3.56 to 3.63 and 1 at 4.32 Å). S3 and S4 have 1 Ge at 2.23 to 2.24 Å, 2 Bi at 2.80 to 3.09 Å and 2 Cs at 3.62 to 3.69 Å. The shortest Bi–Ge distance is 3.46 Å.", "Formation energy: −0.715 eV per atom, from bcc Cs (space group Im-3m), rhombohedral Bi (space group R-3m), Ge (space group Fd-3m) and orthorhombic S₈ (space group Fddd).", "Magnetism: no moments survive from a start with parallel spins.", "Band gap (rev-vdW-DF2): 1.76 eV, indirect, from a point near k = (0.15, 0.17, 0.25) to the zone-boundary point k = (0.5, 0, −1). The least direct gap is 1.84 eV, at the zone-boundary point k = (0.5, 0, −1). Spin–orbit coupling, which is left out, may narrow this gap. In our tests on 266 insulators with bismuth, pooled over methods from PBE and r²SCAN to hybrids and G₀W₀, it took 0.45 eV off the gap in the median, and up to 1.7. Here k is in the reciprocal axes of the conventional cell."]}, "run_times": {"this_calculation": ["VASP, rev-vdW-DF2 single point, 2 runs (28 atoms): 4.5 min (32 k-points) and 6.0 min (9 k-points, spin-polarised, light settings) on 32 vCPUs.", "The learned potential PET-OMat, finite-difference Hessian to precondition DFT's relaxation (28 atoms): 10 s on 4 vCPUs (Intel Xeon).", "VASP, rev-vdW-DF2 relaxation (28 atoms, 9 k-points, 5 steps): 7.3 min on 32 vCPUs (Intel Xeon).", "VASP, rev-vdW-DF2 single point with band energies (28 atoms, 12 k-points, bands at 88 k-points): 15 min on 32 vCPUs (AMD EPYC).", "Together these used 18 vCPU-hours."]}}